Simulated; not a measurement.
{"formula": "Mg6Ga12Sn", "space_group": "R-3", "property": "plasma frequency and Fermi velocity", "method": {"name": "r²SCAN", "program": "The DFT code and BoltzTraP2 26.3.1", "known_error": "In our tests on 28 metals, its plasma frequencies missed the measured ones by 13% in the median and were mostly too high, most of all in the magnets Fe and FeSn, at 1.7 and 2.6 times the measured."}, "notes": ["BoltzTraP2 interpolated the bands from 6360 irreducible k-points. The sums over the Fermi surface are at 300 K, without spin–orbit coupling. The plasma frequency is Drude's, unscreened. All electrons are taken to have one mean free path λ, which isn't calculated. Correlations that make electrons heavier are left out.", "The remaining notes are on the crystal's structure and ground state.", "r²SCAN puts grey tin, the reference for Sn, about 0.1 eV per atom too far below white tin, the metal (against the real difference in Mehl et al., arXiv:2010.07168). So a metal's formation energy can be about 0.1 eV too high for each Sn atom, as our fit to measured intermetallics also finds, with a wide scatter. That changes its energy above the hull only where elemental Sn is a competing phase."], "structure": {"cell": {"a": 11.603, "c": 9.668}, "sites": [["Mg", "18f", 0.0359, 0.46, 0.7718], ["Ga", "18f", 0.0543, 0.1555, 0.3774], ["Ga", "18f", 0.0662, 0.2226, 0.8033], ["Sn", "3a", 0, 0, 0]], "relaxed_in": "r²SCAN", "starting_structure": "a calculated one from the Alexandria database"}, "values": {"plasma_frequency_eV": 4.98, "rms_fermi_velocity_1e5_m_per_s": 7.2, "resistivity_times_mean_free_path_1e-16_ohm_m2": 15.1, "lowest_plasma_frequency_eV": 4.77, "highest_plasma_frequency_eV": 5.08, "resistivity_times_mean_free_path_along_best_axis_1e-16_ohm_m2": 14.7, "resistivity_times_mean_free_path_along_worst_axis_1e-16_ohm_m2": 16.1}, "ground_state": {"method": "r²SCAN", "program": "dft", "energy_above_hull_meV_per_atom": 132, "magnetic_order": "none"}, "notes_on_the_results": {"notes": ["The plasma frequency is 5.08 eV in the ab plane and 4.77 along c, with a root mean square of 4.98. On their own k-mesh, these sums have 0.36 states per eV and atom at the Fermi level.", "The resistivity times λ is 14.7 × 10⁻¹⁶ Ω m² in the ab plane and 16.1 along c, with a harmonic mean of 15.1."]}, "run_times": {"this_property": ["r²SCAN single point with band energies, 15 runs (19 atoms, 144 k-points): from 17 s (bands at 40 k-points) to 3.2 min (bands at 1,590 k-points) on 16 vCPUs, summing to 22 min.", "BoltzTraP2, band interpolation and Boltzmann transport, 5 runs (19 atoms, 8 bands): from 4 s (40 irreducible k-points) to 28 s (1,980 irreducible k-points) on 4 vCPUs (AMD EPYC), summing to 54 s.", "BoltzTraP2, band interpolation and Boltzmann transport (19 atoms, 8 bands, 6,360 irreducible k-points): 2.5 min on 32 vCPUs (AMD EPYC).", "Together these used 7.2 vCPU-hours."]}}